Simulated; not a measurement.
{"subject": "Diffusion of one Hf adatom at a B step (with a triangular microfacet) of fcc Co(111)", "series": ["Adatoms at a B step (with a triangular microfacet) of fcc Co(111), in which the adatom changes", "Hf adatoms at a B step (with a triangular microfacet) of metals' close-packed faces, in which the substrate's metal changes"], "substrate": "The cell has Co₉₆ and one adatom, in 10.06 × 11.80 Å at 90°, and is 24.5 Å high. It was cut from the fcc crystal (a = 3.557 Å in RPBE), with close-packed rows along x, and its lowest 48 atoms are held. The slab is the vicinal (3 3 2) face, whose straight steps have no kinks and lie only five or six rows apart. In RPBE the slab's moments of over 0.3 μB are all parallel. The clean slab was relaxed in each semilocal method, also from one random shake, which found nothing lower by over 0.02 eV. No other reconstruction was tried, whatever the real face does.", "method": {"RPBE": "Plane-wave PAW in the DFT code, with a cutoff of 420 eV (the middle of a smooth one), 3 × 3 k-points centred on Γ, Gaussian smearing of 0.15 eV extrapolated to zero, and a dipole correction. Spin is collinear, with a free moment. Each site and saddle is converged to 0.03 eV/Å on DFT's own forces, and each saddle's DFT curvature along its path is negative or nearly zero, unless a doubt says otherwise. Forces had an SCF tolerance of 1e-6 eV an atom, which is looser than the default. Each energy had the default, and the program's search for lower electronic states. In a magnetic slab that search keeps the order of the slab's moments.", "r²SCAN+rVV10": "Converged in the same way at its own lattice constant (-1.5%), with a cutoff of 510 eV. RPBE's points didn't give its barriers, so it had a search of its own, from those paths.", "search": "The learned potential PET-OMat-S v1.0.0, corrected to this case's 39 RPBE points, proposed the structures. From 17 unlike places it found 5 sites and traced 5 paths between sites, and 2 exchanges with one surface atom, of which DFT followed the lowest if it came within about 0.6 eV of the hops. Every energy here is DFT's, but which sites a saddle joins, and the stability of each point in other directions, rest on that corrected potential.", "left_out": "The energies have no zero-point or thermal part, and no spin–orbit coupling. The cell is neutral, and the surface has no defects but those named."}, "known_errors": ["Against 5 measured barriers along steps, r²SCAN+rVV10's median error is 35% (0.27 eV), and against 10 measured Ehrlich–Schwoebel barriers it is 0.15 eV (120% of their mean size), with 0.68 eV the worst. PBEsol's are 39% and 136%, and RPBE's 30% and 98%. Always guessing the median measured value would err by 18% and 0.05 eV (44%), so both miss our marks. It was noticed afterwards that one measured descent probably counts from a trap at the step's brink. Counted so, r²SCAN+rVV10's median error falls to 0.10 eV (85%), which still misses. Real steps have kinks, at which descent can be easier. On flat faces, mostly of metals, r²SCAN+rVV10's barriers have a median error of 26% against 87 measurements, which misses our mark of 20%.", "Against 26 measured adsorption energies of metal atoms, nearly all on metals, r²SCAN+rVV10's median error is 26% (0.53 eV; always guessing the measured median gives 15%), and it binds too strongly in 21. That misses our mark of 10%.", "A harder search from other starts, begun on another potential, was made for 7 random cases of this sort (1 slower one had not ended, and may do worse). It changed none of 27 barriers by over 0.03 eV, and 1 more had a value in only one of the searches. Rearranged structures are only met by chance, and it met one over 0.1 eV below the usual search's lowest in none of those cases.", "In 4 random cases at steps, one more layer with a finer k-mesh and more vacuum changed barriers by a mean of 0.02 eV (4% of their mean size) and at most 0.05 eV, and adsorption energies by a mean of 0.01 eV (1% or less of their mean size) and at most 0.01 eV. It changed one case's Ehrlich–Schwoebel barriers by more, from +0.09 to -0.06 eV by a hop, and from -0.07 to -0.16 by exchange. Wider terraces weren't tried. "], "meanings": "An adsorption energy is from the clean slab and the free atom, and is negative where the atom binds. The terrace's hop runs along the step, between the first and second rows behind the edge's own. A barrier for descending counts from the lowest site at the brink, or from the terrace's if the brink has none. An Ehrlich–Schwoebel barrier is the descent's saddle less that of the terrace's hop. In an exchange the adatom takes the place of an atom of the edge, and pushes it out to the step's foot. Exchange on the terrace and along the foot isn't covered, though on some (100) faces it is the terrace's easier move.", "energies_eV": {"barrier for hopping on the terrace": {"RPBE": 0.176, "r²SCAN+rVV10": 0.123}, "barrier for hopping along the step's foot": {"RPBE": 0.06, "r²SCAN+rVV10": 0.115}, "barrier for descending by a hop": {"RPBE": 1.026, "r²SCAN+rVV10": 1.484}, "Ehrlich–Schwoebel barrier, by a hop": {"RPBE": 1.047, "r²SCAN+rVV10": 1.361}, "barrier for descending by exchange": {"RPBE": 0.335, "r²SCAN+rVV10": 0.697}, "Ehrlich–Schwoebel barrier, by exchange": {"RPBE": 0.356, "r²SCAN+rVV10": 0.574}, "energy at the step's foot, from the terrace": {"RPBE": -0.432, "r²SCAN+rVV10": -0.605}, "adsorption energy at the step's foot": {"RPBE": -6.196, "r²SCAN+rVV10": -7.158}}, "rates_per_second": {"about": "At 25, 100, 250 and 400 °C, for crossing one copy of that saddle from the site that its barrier counts from, by transition-state theory with no tunnelling or recrossing. Every method takes RPBE's prefactors, which treat the adatom alone, on a held slab, as a quantum harmonic oscillator. The prefactors haven't been checked against measurements, and an error of 0.1 eV in a barrier changes a rate 49-fold at 25 °C and 5.6-fold at 400 °C.", "hopping on the terrace": {"prefactor": "1.6e12, 1.6e12, 1.6e12, 1.6e12 (from vibrations of 1.7, 1.7 and 4.7 THz at the site, and 1.8 and 4.7 THz across the saddle)", "note": "The barrier is under 3 kT from 250 °C in r²SCAN+rVV10. The motion is then no longer by separate hops, and the rate is only a scale.", "RPBE": "1.7e9, 6.7e9, 3.2e10, 7.6e10", "r²SCAN+rVV10": "1.3e10, 3.5e10, 1.0e11, 1.9e11"}, "hopping along the step's foot": {"prefactor": "1.1e12, 1.1e12, 1.1e12, 1.1e12 (from vibrations of 1.3, 2.2 and 3.9 THz at the site, and 2.7 and 3.8 THz across the saddle)", "RPBE": "1.0e11, 1.6e11, 2.8e11, 3.8e11", "r²SCAN+rVV10": "1.2e10, 3.0e10, 8.3e10, 1.5e11"}, "descending by a hop": {"prefactor": "1.4e12, 1.4e12, 1.4e12, 1.4e12 (from vibrations of 1.3, 1.9 and 4.6 THz at the site, and 2.0 and 4.3 THz across the saddle)", "RPBE": "6.2e-6, 1.9e-2, 1.8e2, 2.8e4", "r²SCAN+rVV10": "1.1e-13, 1.2e-8, 6.9e-3, 1.1e1"}, "descending by exchange": {"prefactor": "1.6e12, 1.6e12, 1.6e12, 1.6e12 (assumed to be that for hopping on the terrace, so these rates may be tenfold off or more)", "RPBE": "3.5e6, 4.7e7, 9.4e8, 4.9e9", "r²SCAN+rVV10": "2.6e0, 6.1e2, 3.1e5, 9.6e6"}}, "sites_and_saddles_in_RPBE": {"terrace site": {"nearest_neighbours_A": "2 Co at 2.37, 1 Co at 2.38", "distance_beyond_the_edge's_row_A": -3.59, "height_over_the_edge's_row_A": 1.87, "most_displaced_atom_of_the_slab": "Co, by 0.08 Å", "adatom's_Bader_charge_e": 1.0, "adatom's_Hirshfeld_moment_muB_along_the_top_layer's": -0.59, "change_in_the_work_function_eV": -0.81, "atoms_around_the_adatom_A": "Hf 0.00 0.00 0.00; Co 1.32 -0.39 -1.93; Co -1.32 -0.39 -1.93; Co 0.00 1.83 -1.52; Co 0.00 -2.47 -2.24; Co 2.49 1.74 -1.49; Co -2.49 1.74 -1.49; Co 0.00 0.71 -3.74"}, "saddle on the terrace": {"energy_over_the_terrace_site_eV": 0.176, "nearest_neighbours_A": "1 Co at 2.32, 1 Co at 2.34, 1 Co at 2.54", "distance_beyond_the_edge's_row_A": -3.04, "height_over_the_edge's_row_A": 1.9, "most_displaced_atom_of_the_slab": "Co, by 0.09 Å", "adatom's_Bader_charge_e": 0.98, "adatom's_Hirshfeld_moment_muB_along_the_top_layer's": -0.6, "change_in_the_work_function_eV": -0.84, "adatom's_rough_share_of_the_motion_along_the_path": 0.91, "atoms_around_the_adatom_A": "Hf 0.00 0.00 0.00; Co -0.31 -0.96 -2.09; Co 1.02 1.29 -1.67; Co -1.55 1.22 -1.60; Co 2.20 -0.90 -1.97; Co -2.80 -0.90 -2.00; Co -0.29 3.29 -1.33; Co 0.97 -3.03 -2.40; Co 0.98 0.17 -3.88; Co 3.49 1.23 -1.64; Co -1.55 -3.04 -2.41; Co -1.56 0.18 -3.88"}, "site at the brink": {"energy_over_the_terrace_site_eV": 0.197, "nearest_neighbours_A": "2 Co at 2.35, 1 Co at 2.45", "distance_beyond_the_edge's_row_A": -1.58, "height_over_the_edge's_row_A": 1.87, "most_displaced_atom_of_the_slab": "Co, by 0.09 Å", "adatom's_Bader_charge_e": 0.96, "adatom's_Hirshfeld_moment_muB_along_the_top_layer's": -0.64, "change_in_the_work_function_eV": -0.81, "atoms_around_the_adatom_A": "Hf 0.00 0.00 0.00; Co -1.34 -0.25 -1.91; Co 1.34 -0.25 -1.91; Co 0.00 1.90 -1.55; Co 0.00 -2.32 -2.21; Co 2.49 1.85 -1.55; Co -2.49 1.85 -1.55; Co 0.00 0.88 -3.72; Co 2.52 -2.35 -2.26; Co -2.52 -2.35 -2.26"}, "saddle of the descent by a hop": {"energy_over_the_terrace_site_eV": 1.223, "nearest_neighbours_A": "2 Co at 2.25", "distance_beyond_the_edge's_row_A": 0.82, "height_over_the_edge's_row_A": 1.58, "most_displaced_atom_of_the_slab": "Co, by 0.10 Å", "adatom's_Bader_charge_e": 0.84, "adatom's_Hirshfeld_moment_muB_along_the_top_layer's": -0.49, "change_in_the_work_function_eV": -0.72, "adatom's_rough_share_of_the_motion_along_the_path": 0.96, "atoms_around_the_adatom_A": "Hf 0.00 0.00 0.00; Co -1.36 -0.53 -1.72; Co 1.36 -0.53 -1.72; Co 0.00 -2.58 -1.96; Co 0.00 0.64 -3.41; Co -3.77 -0.52 -1.68; Co 3.78 -0.52 -1.68; Co -2.51 -2.65 -2.01; Co 2.52 -2.65 -2.01"}, "saddle of the descent by exchange": {"energy_over_the_terrace_site_eV": 0.532, "nearest_neighbours_A": "2 Co at 2.40, 1 Co at 2.41", "distance_beyond_the_edge's_row_A": -0.94, "height_over_the_edge's_row_A": 1.64, "most_displaced_atom_of_the_slab": "Co, by 0.77 Å", "adatom's_Bader_charge_e": 0.99, "adatom's_Hirshfeld_moment_muB_along_the_top_layer's": -0.61, "change_in_the_work_function_eV": -0.74, "adatom's_rough_share_of_the_motion_along_the_path": 0.21, "atoms_around_the_adatom_A": "Hf 0.00 0.00 0.00; Co 1.31 -0.94 -1.78; Co -1.32 -0.94 -1.78; Co 0.00 1.97 -1.38; Co 2.41 1.19 -1.44; Co -2.42 1.19 -1.44; Co 0.00 0.26 -3.53; Co 0.00 -3.01 -2.14"}, "site at the step's foot": {"energy_over_the_terrace_site_eV": -0.432, "nearest_neighbours_A": "1 Co at 2.48, 1 Co at 2.51, 1 Co at 2.52, 1 Co at 2.63, 1 Co at 2.68", "distance_beyond_the_edge's_row_A": 2.32, "height_over_the_edge's_row_A": 0.01, "most_displaced_atom_of_the_slab": "Co, by 0.10 Å", "adatom's_Bader_charge_e": 1.12, "adatom's_Hirshfeld_moment_muB_along_the_top_layer's": -0.61, "change_in_the_work_function_eV": -0.4, "atoms_around_the_adatom_A": "Hf 0.00 0.00 0.00; Co 1.22 1.07 -1.87; Co -0.08 -1.14 -2.24; Co -1.36 1.06 -1.84; Co 1.19 -2.31 -0.37; Co -1.33 -2.29 -0.37; Co 2.42 -1.08 -2.06; Co -0.07 3.14 -1.45; Co -2.57 -1.09 -2.07"}, "saddle along the step's foot": {"energy_over_the_terrace_site_eV": -0.372, "nearest_neighbours_A": "1 Co at 2.33, 1 Co at 2.40, 1 Co at 2.58", "distance_beyond_the_edge's_row_A": 2.25, "height_over_the_edge's_row_A": 0.02, "most_displaced_atom_of_the_slab": "Co, by 0.17 Å", "adatom's_Bader_charge_e": 1.13, "adatom's_Hirshfeld_moment_muB_along_the_top_layer's": -0.54, "change_in_the_work_function_eV": -0.42, "adatom's_rough_share_of_the_motion_along_the_path": 0.91, "atoms_around_the_adatom_A": "Hf 0.00 0.00 0.00; Co 0.35 1.21 -1.96; Co 0.34 -2.35 -0.36; Co -0.93 -1.05 -2.16; Co 1.58 -1.02 -2.10; Co -2.16 1.08 -1.77; Co -2.16 -2.17 -0.38; Co 2.83 1.10 -1.81; Co 2.81 -2.21 -0.37; Co -0.93 3.22 -1.46; Co 1.60 3.24 -1.47; Co 0.34 0.00 -4.08; Co 0.33 -3.22 -2.57; Co -3.44 -1.04 -2.14"}}, "clean_surface": {"work_function_eV": {"RPBE": 4.58, "r²SCAN+rVV10": 4.95}, "largest_Hirshfeld_moment_of_an_atom_muB": {"RPBE": 1.91, "r²SCAN+rVV10": 1.96}}, "free_atom": {"moment_muB": {"RPBE": 2.0, "r²SCAN+rVV10": 2.0}}, "run_times": ["r²SCAN+rVV10 relaxation of a bulk metal in the DFT code (1 atoms): 13 s on 8 vCPUs (AMD EPYC).", "r²SCAN+rVV10 relaxation of a clean slab (96 atoms): 3,658 s on 16 vCPUs (Intel Xeon).", "RPBE relaxation of a bulk metal in the DFT code (1 atoms): 6 s on 8 vCPUs (AMD EPYC).", "RPBE relaxation of a clean slab, 2 runs (96 atoms): 119 to 541 s each on 16 vCPUs (Intel Xeon).", "search for sites and paths on the learned potential PET-OMat-S v1.0.0 (97 atoms): 156 s on 8 vCPUs (Intel Xeon).", "RPBE single points that steer the search in the DFT code, 7 runs (97 atoms): 17 to 32 s each on one H100.", "search for sites and paths on the learned potential PET-OMat-S v1.0.0, corrected to the DFT points so far, 7 runs (97 atoms): 164 to 587 s each on 8 vCPUs (AMD EPYC, Intel Xeon).", "RPBE points that settle a minimum, and its search for lower states, in the DFT code, 5 runs (97 atoms): 38 to 54 s each on one H100.", "RPBE points that settle a saddle, and its search for lower states, in the DFT code, 5 runs (97 atoms): 50 to 74 s each on one H100.", "RPBE single point of a clean slab, with the search for lower states, in the DFT code (96 atoms): 394 s on 16 vCPUs (AMD EPYC).", "RPBE states of a free atom in the DFT code (1 atoms): 27 s on 8 vCPUs (AMD EPYC).", "RPBE single points for the adatom's vibrations in the DFT code, 6 runs (97 atoms): 37 to 47 s each on one H100.", "r²SCAN+rVV10 single point of a clean slab, with the search for lower states, in the DFT code (96 atoms): 2,078 s on 16 vCPUs (Intel Xeon).", "r²SCAN+rVV10 states of a free atom in the DFT code (1 atoms): 101 s on 8 vCPUs (AMD EPYC).", "r²SCAN+rVV10 points that settle a minimum, and its search for lower states, in the DFT code, 3 runs (97 atoms): 143 to 356 s each on one H100.", "r²SCAN+rVV10 points that settle a saddle, and its search for lower states, in the DFT code, 6 runs (97 atoms): 169 to 534 s each on one H100."]}